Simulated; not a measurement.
{"material": "amorphous SiO₂/largely crystalline HfO₂ with an oxide layer of 50% Be and 50% Mg", "family": "dipole layers between amorphous silica and largely crystalline hafnia", "design": {"dopant": "Mg", "codopant": "Be", "share": 50}, "added_cations_1e14_per_cm2": {"Be": 3.63, "Mg": 3.63}, "method": "Learned potentials made this structure. NEP89 quenched the two films, and PET-MAD relaxed them, and then, with every mass set to 25 u, melted the middle of the stack at 5000 K, held it at 3200 K for 4.5 ps, cooled it to 1400 K in 9 ps and then to 100 K, and relaxed it. r²SCAN at 500 eV (PAW, Γ point, dipole correction) then relaxed it for up to 12 steps, towards 0.12 eV/Å. Atoms tagged 0 stayed where the potentials put them, and those tagged 2 moved as one body. The undoped stacks' and crystalline oxides' values were calculated beforehand in the DFT code, with the same PAW files. A threshold shift is the vacuum step of a blank, which is the same stack with a layer of HfO₂, less this stack's.", "check_against_measurements": "This method missed its check: for six elements, differences between mean shifts were 0.32 V off, where 0.25 was allowed and predicting no change gives 0.44. That supports a large change's direction, and not its size. The other quantities are unchecked. No measured shift was compared for Be.", "limits": "There is no silicon channel, gate metal or fixed charge, and the layer was put at the interface by hand. The potentials have no explicit long-range electrostatics. PET-MAD's energies favour large dipoles more than r²SCAN's do, so it probably exaggerates differences between layers. The slab's free faces can set its gap. The melt's height is fixed by an assumed volume for each oxide, which the added thickness mostly repeats.", "note": "This is one small glass. Its step scatters from glass to glass by 0.6 to 1.2 V, depending on the layer, so only the mean of many is a prediction. A state's shares are as the DFT code divides it among the atoms, and another division would give other shares.", "zero_of_the_shifts": "The blank only adds HfO₂ to HfO₂, which should shift nothing, yet its vacuum step lies 0.26 ± 0.05 V from that of the stack with no layer, for an unknown cause. So the zero of these shifts is unsure by about that much, and those from the blank were mostly more negative than the measured ones. This layer's mean shift is negative from the blank and positive from the stack with no layer, so the calculation doesn't show which way it moves a threshold.", "threshold_shift_of_all_cells_V": {"mean": -0.134, "standard_error": 0.073, "cells": 125, "mean_from_the_stack_with_no_layer": 0.137}, "r2SCAN": {"vacuum_step_hafnia_less_silica_eV": -1.953, "slab_gap_eV": 3.744, "highest_filled_state_shares": {"O": 0.94, "Si": 0.03, "Hf": 0.0, "Mg": 0.01, "Be": 0.02}, "lowest_empty_state_shares": {"O": 0.4, "Si": 0.0, "Hf": 0.6, "Mg": 0.0, "Be": 0.0}, "threshold_shift_V": 0.335, "largest_force_left_eV_per_angstrom": 0.058, "dopants": {"Be": {"effective_coordination_number": 3.11, "oxygen_bond_angstrom": 1.58, "share_of_its_oxygens_on_Si": 0.46, "share_of_its_oxygens_on_Hf": 0.62}, "Mg": {"effective_coordination_number": 4.42, "oxygen_bond_angstrom": 2.055, "share_of_its_oxygens_on_Si": 0.76, "share_of_its_oxygens_on_Hf": 0.53}}, "Si_O_Si_bridges": 38, "oxygens_on_one_Si": 21, "O_O_bonds": 0}, "structure_from_the_learned_potentials": {"cell_angstrom": [10.5, 10.5, 28.0], "elements": "O O O O Si O Si O O O O O Si O O Si Si Si O Si Si O O O Si O Si O O Si O O O Si O O O O O Si Si O O Si O O O O O Si Si O O O O O O Si Si O Si O O O Si Si O O Si O O Si O O Hf Hf O O O O O O O O O Hf Hf O Hf O Hf Hf Hf Hf O O Hf O Hf O O O O O O O O Hf Hf O Hf Hf Hf O O O Hf O O O O O O Hf O Hf O O O O O O Hf Hf O O O Hf O O O O Hf Hf O Mg O Be O Be O Mg Mg O O Be Be O O Mg", "tags": "1011000011011110101110010000111011011111000100010111010000001110010100101121121211222112121112222122121112122222112222212112111112122121111222121111111111111111", "positions_angstrom": [[3.876, 8.266, 10.301], [8.443, 6.073, 7.868], [8.408, 7.979, 12.802], [5.482, 0.002, 12.064], [9.724, 2.888, 8.349], [2.887, 0.908, 8.054], [4.263, 3.494, 7.021], [10.034, 6.24, 5.858], [0.735, 8.694, 10.212], [1.032, 2.193, 13.006], [4.219, 4.968, 6.355], [7.82, 4.488, 10.136], [3.412, 1.829, 9.304], [10.488, 5.316, 14.453], [5.796, 7.59, 13.459], [7.697, 0.242, 5.879], [2.283, 1.506, 12.095], [8.454, 5.959, 6.235], [6.738, 1.995, 10.986], [0.596, 7.192, 10.875], [3.827, 3.425, 13.573], [3.634, 6.554, 8.216], [2.22, 6.694, 6.052], [7.709, 2.181, 18.264], [1.938, 1.7, 6.967], [7.77, 4.581, 5.644], [6.352, 8.117, 6.138], [4.83, 7.526, 5.994], [7.736, 6.13, 14.562], [5.943, 0.556, 10.636], [8.769, 2.907, 12.139], [3.028, 2.708, 6.265], [8.913, 8.824, 9.01], [8.924, 5.459, 9.333], [8.655, 2.882, 7.162], [9.007, 2.117, 9.608], [2.982, 7.483, 13.752], [3.76, 2.093, 12.62], [2.329, 2.05, 10.503], [8.075, 2.94, 10.687], [7.491, 9.409, 8.522], [9.236, 10.458, 5.435], [0.541, 7.594, 7.953], [9.876, 8.598, 13.162], [6.641, 9.567, 5.406], [3.904, 3.24, 8.614], [10.012, 4.357, 8.984], [6.814, 9.974, 9.856], [6.643, 8.289, 7.721], [3.597, 6.799, 9.833], [7.353, 7.637, 13.98], [10.33, 8.381, 14.721], [7.672, 0.173, 7.513], [4.666, 6.011, 15.153], [0.144, 10.117, 7.72], [0.609, 8.67, 5.552], [5.844, 3.1, 6.85], [0.024, 8.908, 8.801], [0.727, 7.261, 6.352], [7.322, 1.73, 5.327], [9.036, 5.972, 17.756], [1.973, 6.332, 10.628], [4.25, 5.592, 10.659], [1.306, 0.767, 5.795], [0.179, 10.134, 6.09], [4.463, 7.459, 14.437], [0.671, 2.4, 7.768], [5.448, 3.49, 13.788], [3.73, 6.478, 6.619], [7.495, 7.1, 5.592], [4.684, 0.981, 9.765], [7.357, 3.101, 6.233], [0.627, 3.179, 16.905], [2.329, 10.441, 12.192], [7.512, 7.159, 22.245], [1.655, 3.43, 18.588], [9.789, 2.34, 15.085], [8.659, 1.909, 22.673], [8.824, 4.868, 16.548], [8.986, 3.66, 20.86], [5.756, 4.265, 16.756], [10.38, 8.824, 19.049], [3.409, 5.405, 22.671], [1.012, 3.656, 20.667], [0.972, 8.908, 22.626], [1.015, 0.012, 18.63], [9.398, 1.849, 17.093], [8.661, 8.907, 22.673], [6.345, 6.995, 18.616], [6.26, 3.661, 20.66], [1.192, 7.208, 18.426], [3.946, 8.919, 17.233], [1.091, 3.615, 14.942], [7.512, 3.659, 22.247], [3.415, 8.912, 22.67], [6.219, 8.91, 22.614], [4.851, 8.911, 21.14], [2.311, 5.472, 18.465], [10.103, 8.91, 21.151], [3.414, 1.91, 22.669], [10.187, 5.634, 18.957], [3.731, 3.659, 20.852], [10.31, 0.09, 16.976], [10.329, 6.94, 16.912], [2.99, 3.008, 14.898], [3.735, 7.16, 20.86], [9.719, 6.483, 10.326], [4.851, 1.911, 21.14], [7.514, 0.158, 22.246], [0.97, 1.911, 22.628], [10.102, 1.91, 21.152], [2.264, 3.658, 22.25], [6.325, 0.44, 18.332], [9.894, 10.144, 12.76], [8.984, 7.162, 20.855], [6.214, 5.41, 22.617], [2.264, 7.159, 22.251], [6.261, 7.158, 20.658], [1.013, 7.162, 20.666], [7.699, 5.35, 18.752], [3.734, 0.162, 20.853], [5.186, 2.037, 19.014], [2.454, 9.055, 18.645], [2.269, 0.159, 22.252], [8.072, 7.414, 17.644], [3.852, 5.218, 16.977], [2.238, 7.774, 16.573], [2.438, 1.48, 18.655], [10.386, 1.886, 18.97], [0.967, 5.414, 22.618], [7.586, 0.919, 14.077], [8.657, 5.412, 22.67], [4.848, 5.409, 21.142], [6.466, 3.77, 18.531], [6.218, 1.912, 22.614], [4.719, 7.082, 17.468], [2.138, 5.246, 15.764], [1.354, 6.936, 14.935], [5.613, 9.01, 18.787], [8.987, 0.159, 20.86], [1.013, 0.158, 20.671], [6.262, 0.158, 20.66], [9.45, 1.484, 13.318], [10.098, 5.412, 21.146], [7.613, 0.225, 16.744], [5.981, 1.66, 13.089], [4.584, 0.426, 17.296], [7.439, 10.354, 15.21], [5.11, 5.312, 19.071], [9.082, 5.462, 15.134], [4.536, 8.802, 15.351], [9.221, 8.72, 16.507], [6.234, 4.847, 14.945], [2.957, 4.603, 12.871], [3.44, 3.337, 17.627], [3.856, 1.81, 18.005], [3.078, 5.316, 11.553], [0.447, 7.543, 12.46], [7.593, 8.799, 15.106], [3.82, 9.329, 11.869]]}, "structure_after_r2SCAN": {"cell_angstrom": [10.5, 10.5, 28.0], "elements": "O O O O Si O Si O O O O O Si O O Si Si Si O Si Si O O O Si O Si O O Si O O O Si O O O O O Si Si O O Si O O O O O Si Si O O O O O O Si Si O Si O O O Si Si O O Si O O Si O O Hf Hf O O O O O O O O O Hf Hf O Hf O Hf Hf Hf Hf O O Hf O Hf O O O O O O O O Hf Hf O Hf Hf Hf O O O Hf O O O O O O Hf O Hf O O O O O O Hf Hf O O O Hf O O O O Hf Hf O Mg O Be O Be O Mg Mg O O Be Be O O Mg", "tags": "1011000011011110101110010000111011011111000100010111010000001110010100101121121211222112121112222122121112122222112222212112111112122121111222121111111111111111", "positions_angstrom": [[3.859, 8.362, 10.255], [8.443, 6.073, 7.868], [8.778, 8.269, 12.652], [5.523, 0.06, 12.084], [9.724, 2.888, 8.349], [2.887, 0.908, 8.054], [4.263, 3.494, 7.021], [10.034, 6.24, 5.858], [0.776, 8.734, 10.186], [1.226, 2.418, 12.931], [4.219, 4.968, 6.355], [7.813, 4.539, 10.105], [3.45, 1.82, 9.283], [10.85, 5.681, 14.262], [6.191, 7.828, 13.216], [7.697, 0.242, 5.879], [2.426, 1.614, 12.072], [8.454, 5.959, 6.235], [6.797, 2.021, 10.995], [0.676, 7.232, 10.854], [4.035, 3.542, 13.473], [3.634, 6.554, 8.216], [2.22, 6.694, 6.052], [8.166, 2.568, 17.949], [1.938, 1.7, 6.967], [7.77, 4.581, 5.644], [6.352, 8.117, 6.138], [4.83, 7.526, 5.994], [8.088, 6.354, 14.34], [5.979, 0.578, 10.645], [8.852, 3.084, 12.072], [3.028, 2.708, 6.265], [8.914, 8.809, 9.008], [8.954, 5.49, 9.329], [8.655, 2.882, 7.162], [9.008, 2.129, 9.605], [3.38, 7.844, 13.474], [3.92, 2.246, 12.492], [2.37, 2.048, 10.471], [8.092, 2.999, 10.653], [7.491, 9.409, 8.522], [9.236, 10.458, 5.435], [0.541, 7.594, 7.953], [10.227, 8.915, 13.041], [6.641, 9.567, 5.406], [3.904, 3.24, 8.614], [10.012, 4.357, 8.984], [6.833, 9.979, 9.865], [6.643, 8.289, 7.721], [3.645, 6.876, 9.813], [7.717, 7.878, 13.799], [10.717, 8.769, 14.593], [7.672, 0.173, 7.513], [5.013, 6.343, 14.889], [0.144, 10.117, 7.72], [0.609, 8.67, 5.552], [5.844, 3.1, 6.85], [0.024, 8.908, 8.801], [0.727, 7.261, 6.352], [7.322, 1.73, 5.327], [9.554, 6.354, 17.568], [2.038, 6.356, 10.596], [4.343, 5.719, 10.682], [1.306, 0.767, 5.795], [0.179, 10.134, 6.09], [4.856, 7.794, 14.18], [0.671, 2.4, 7.768], [5.65, 3.653, 13.633], [3.73, 6.478, 6.619], [7.495, 7.1, 5.592], [4.743, 1.008, 9.742], [7.357, 3.101, 6.233], [1.086, 3.564, 16.702], [2.446, 10.566, 12.307], [8.078, 7.589, 22.019], [2.171, 3.841, 18.347], [10.058, 2.77, 14.929], [9.226, 2.339, 22.446], [9.312, 5.249, 16.386], [9.552, 4.09, 20.634], [6.229, 4.701, 16.512], [10.918, 9.255, 18.817], [3.976, 5.836, 22.444], [1.579, 4.086, 20.441], [1.54, 9.338, 22.399], [1.554, 0.448, 18.394], [9.917, 2.282, 16.912], [9.228, 9.337, 22.447], [6.881, 7.406, 18.393], [6.827, 4.091, 20.434], [1.718, 7.624, 18.198], [4.48, 9.298, 16.966], [1.443, 3.948, 14.69], [8.079, 4.089, 22.02], [3.982, 9.343, 22.443], [6.786, 9.34, 22.388], [5.418, 9.341, 20.913], [2.817, 5.886, 18.259], [10.67, 9.34, 20.924], [3.981, 2.34, 22.442], [10.717, 6.05, 18.751], [4.298, 4.089, 20.626], [10.852, 0.541, 16.749], [10.87, 7.317, 16.695], [3.255, 3.118, 14.821], [4.302, 7.59, 20.634], [9.797, 6.488, 10.345], [5.418, 2.341, 20.913], [8.082, 0.588, 22.02], [1.537, 2.341, 22.401], [10.669, 2.34, 20.926], [2.831, 4.088, 22.023], [6.822, 0.818, 18.132], [10.152, 10.454, 12.612], [9.551, 7.592, 20.628], [6.781, 5.84, 22.391], [2.831, 7.589, 22.024], [6.828, 7.588, 20.432], [1.58, 7.592, 20.44], [8.214, 5.742, 18.565], [4.301, 0.592, 20.626], [5.693, 2.462, 18.783], [2.964, 9.477, 18.331], [2.836, 0.589, 22.025], [8.634, 7.804, 17.484], [4.296, 5.667, 16.751], [2.815, 8.019, 16.359], [2.975, 1.904, 18.416], [10.912, 2.306, 18.78], [1.534, 5.844, 22.392], [7.835, 1.128, 14.028], [9.224, 5.842, 22.443], [5.415, 5.839, 20.915], [6.954, 4.188, 18.269], [6.785, 2.342, 22.387], [5.324, 7.497, 17.163], [2.547, 5.553, 15.529], [1.72, 7.25, 14.771], [6.083, 9.404, 18.607], [9.554, 0.589, 20.634], [1.58, 0.588, 20.444], [6.829, 0.588, 20.434], [9.662, 1.754, 13.244], [10.665, 5.842, 20.919], [8.124, 0.351, 16.647], [6.135, 1.718, 13.068], [5.124, 0.822, 17.048], [7.768, 10.534, 15.126], [5.635, 5.75, 18.842], [9.443, 5.759, 14.936], [4.948, 9.165, 15.055], [9.667, 9.16, 16.376], [6.528, 5.109, 14.619], [3.037, 4.707, 12.866], [3.956, 3.773, 17.391], [4.385, 2.238, 17.764], [3.144, 5.426, 11.53], [0.733, 7.734, 12.414], [7.925, 8.996, 14.965], [3.816, 9.332, 11.911]]}, "run_times": ["melt and quench of 2 cells with the learned potential PET-MAD, 64 runs (160 atoms): 2,148 to 7,943 s each on 4 vCPUs (AMD EPYC, Intel Xeon).", "r²SCAN relaxation, 126 runs (160 atoms): 101 to 791 s each on 16 vCPUs (AMD EPYC, Intel Xeon).", "HSE06 single point, 4 runs (160 atoms): 426 to 880 s each on 16 vCPUs (AMD EPYC, Intel Xeon)."]}